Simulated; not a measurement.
{"material": "Cu₃Au(111) on CaTiO₃(100) (orthorhombic perovskite structure)", "family": "metal films on oxides and halides", "design": {"metal": "Cu3Au(111)", "substrate": "CaTiO3(100)"}, "interface": "Cu₃Au(111) on CaTiO₃(100) (orthorhombic perovskite structure)", "metal_structure": "L1₂", "model": "A clean film on a clean face, at 0 K. It is strained to a common cell with at least six of its atoms to a layer, and never to a smaller one or a multiple of that, even where the two lattices match, so it usually meets the face at many different sites. The work of adhesion is the work to part them, or twice the metal's surface energy if that is less. The contact angle follows from it by the Young–Dupré equation.", "method": "r²SCAN+rVV10 with PAW at 450 eV, in the DFT code. The learned potential PET-MAD searched for the face's reconstruction and the film's placing, and DFT relaxed the lowest that it found, with the ceramic's lower half held and the film's outer layers rigid. There is no dipole correction. Each material's crystal and surface energy, and an insulator's band edges, were calculated once beforehand, and aren't among this design's timed runs.", "check_against_measurements": {"summary": "The work of adhesion was compared with published wetting, mostly read at second hand (Harding 1970, Ogino 1973, Li 1992, Gladkikh 2015, and others). Nearly all is of liquid drops, whose works were divided by 0.78, the median ratio of the liquids' measured tensions to the calculated surface energies. On 46 pairs, changes were 0.73 J/m² off, against 0.84 for predicting none, but changes of substrate alone were no better than predicting none, and Fe, Co and Ni on silica came out about 1 J/m² too low. So the least change is supported only for a change of metal. A single contact angle, fitted to all pairs, does better, at 0.60. Pairs that reacted in the laboratory were left out, though some are allowed here, such as Ti on MgO. The angle was not scored, and the height and the barrier are unchecked. Three pairs that were found later, on Y₂O₃ and BaTiO₃, were missed by 0.4 to 0.6 J/m², and leave those figures nearly as they are. Only 16 of the listed crystals were compared, so the rest are unchecked, as are films of Sb, Bi and compounds.", "properties": {"work of adhesion": {"bar": "missed, with an error in a change of 0.73 J/m² where at most 0.45 was allowed, and 73% of signs right where 80% were needed", "least_change_taken_as_resolved": "0.8 J/m²"}}, "failed": {"a work of adhesion's change between two substrates": "an error in a change of 0.68 J/m², against a bar of 0.45 and 0.60 for predicting no change"}}, "warnings": ["To fit the cell, the film is strained by over 7% in one direction, far more than a thick film would hold. The work to part is that strained film's, while the metal's surface energy, which sets the contact angle and caps the work of adhesion, is the unstrained one.", "A barrier below about 1 eV may be no barrier at all, since r²SCAN's Fermi level stops near its own conduction edge, which lies up to 0.8 eV below HSE06's.", "There is no Hubbard U, and no spin unless the metal is a magnet, so electrons that pass to the oxide's cations are poorly described.", "The film is perfectly ordered, and none of its elements is let gather at a face. Its contact angle is only formal."], "work_of_adhesion_J_per_m2": 0.87, "work_to_part_J_per_m2": 0.87, "work_to_part_before_sides_relax_J_per_m2": 1.07, "work_to_part_by_PET_MAD_J_per_m2": 0.54, "given_back_as_sides_relax_J_per_m2": {"film": 0.09, "ceramic": 0.12}, "contact_angle_degrees": 118, "metal_surface_energy_J_per_m2": 1.63, "ceramic_surface_energy_mean_of_both_faces_J_per_m2": 1.37, "first_layer_above_highest_ceramic_atom_angstrom": 2.0, "first_layer_to_nearest_ceramic_atom": {"Au–O": {"least_angstrom": 2.27, "mean_angstrom": 2.89, "film_atoms": 5, "film_atoms_near_the_least": 1, "near_means_within_angstrom": 0.35}, "Au–Ca": {"least_angstrom": 3.27, "mean_angstrom": 3.49, "film_atoms": 5, "film_atoms_near_the_least": 5, "near_means_within_angstrom": 0.35}, "Au–Ti": {"least_angstrom": 3.21, "mean_angstrom": 3.62, "film_atoms": 5, "film_atoms_near_the_least": 3, "near_means_within_angstrom": 0.35}, "Cu–O": {"least_angstrom": 1.99, "mean_angstrom": 2.76, "film_atoms": 15, "film_atoms_near_the_least": 5, "near_means_within_angstrom": 0.35}, "Cu–Ca": {"least_angstrom": 2.96, "mean_angstrom": 3.55, "film_atoms": 15, "film_atoms_near_the_least": 4, "near_means_within_angstrom": 0.35}, "Cu–Ti": {"least_angstrom": 3.23, "mean_angstrom": 3.66, "film_atoms": 15, "film_atoms_near_the_least": 10, "near_means_within_angstrom": 0.35}}, "in_the_top_angstrom_of_a_cell_of_the_bare_face": "4 O, 1 Ca and 2 Ti", "area_angstrom2": 122.1, "film_principal_strains": [0.0716, -0.047], "angle_as_laid_between_film_shortest_in_plane_bond_and_face_shortest_repeat_degrees": 0.0, "k_mesh": [5, 1, 1], "electron_barrier_with_HSE06_edges_eV": 0.27, "ceramic_HSE06_gap_on_its_mesh_eV": 3.94, "barrier_range_over_the_middle_atoms_eV": 0.52, "barrier_definition": "The bulk's HSE06 conduction edge, lined up on the electrostatic potential at the slab's middle atoms, less the slab's r²SCAN+rVV10 Fermi level. The range is the span of those atoms' line-ups. That span is between single sites of a thin, relaxed slab, and isn't the mean's error. In 173 test designs the innermost atoms alone moved the mean by at most about 0.25 eV.", "bulk_HSE06_and_r2SCAN_edges_seconds_on_16_CPUs": 83, "crystals": ["CaTiO₃ is indexed in Pnma, with a = 5.435 Å, b = 7.608 Å, c = 5.350 Å, as DFT relaxed it. It started from the Crystallography Open Database's entry 1567488, which PET-MAD relaxed first.", "Cu₃Au is indexed in Pm-3m, with a = 3.716 Å, as DFT relaxed it. It started from the Crystallography Open Database's entry 9013496, which PET-MAD relaxed first."], "structure_relaxed_by_PET_MAD": {"cell_angstrom": [[0.0, 5.35, 0.0], [-22.823, 0.0, 0.0], [0.0, 0.0, 29.631]], "elements": ["O", "O", "O", "O", "O", "O", "Ca", "Ca", "Ca", "O", "O", "O", "Ti", "Ti", "Ti", "Ti", "Ti", "Ti", "O", "O", "O", "Ca", "Ca", "Ca", "O", "O", "O", "O", "O", "O", "O", "O", "O", "O", "O", "O", "Ca", "Ca", "Ca", "O", "O", "O", "Ti", "Ti", "Ti", "Ti", "Ti", "Ti", "O", "O", "O", "Ca", "Ca", "Ca", "O", "O", "O", "O", "O", "O", "O", "O", "O", "O", "O", "O", "Ca", "Ca", "Ca", "O", "O", "O", "Ti", "Ti", "Ti", "Ti", "Ti", "Ti", "O", "O", "O", "Ca", "Ca", "Ca", "O", "O", "O", "O", "O", "O", "O", "O", "O", "O", "O", "O", "Ca", "Ca", "Ca", "O", "O", "O", "Ti", "Ti", "Ti", "Ti", "Ti", "Ti", "O", "O", "O", "Ca", "Ca", "Ca", "O", "O", "O", "O", "O", "O", "Cu", "Cu", "Cu", "Cu", "Cu", "Cu", "Cu", "Cu", "Cu", "Cu", "Cu", "Cu", "Cu", "Cu", "Cu", "Au", "Au", "Au", "Au", "Au", "Cu", "Cu", "Cu", "Cu", "Cu", "Cu", "Cu", "Cu", "Cu", "Cu", "Cu", "Cu", "Cu", "Cu", "Cu", "Au", "Au", "Au", "Au", "Au", "Cu", "Cu", "Cu", "Cu", "Cu", "Cu", "Cu", "Cu", "Cu", "Cu", "Cu", "Cu", "Cu", "Cu", "Cu", "Au", "Au", "Au", "Au", "Au", "Cu", "Cu", "Cu", "Cu", "Cu", "Cu", "Cu", "Cu", "Cu", "Cu", "Cu", "Cu", "Cu", "Cu", "Cu", "Au", "Au", "Au", "Au", "Au"], "positions_angstrom": [[-3.908, 1.726, 5.5], [-11.515, 1.726, 5.5], [-19.123, 1.726, 5.5], [-7.503, 1.726, 5.5], [-15.111, 1.726, 5.5], [-22.719, 1.726, 5.5], [-1.901, 2.681, 6.242], [-9.509, 2.681, 6.242], [-17.117, 2.681, 6.242], [-5.705, 4.988, 6.15], [-13.313, 4.988, 6.15], [-20.921, 4.988, 6.15], [-22.739, 0.257, 6.456], [-7.523, 0.257, 6.456], [-15.131, 0.257, 6.456], [-3.887, 0.257, 6.456], [-11.495, 0.257, 6.456], [-19.103, 0.257, 6.456], [-1.902, 0.121, 6.401], [-9.509, 0.121, 6.401], [-17.117, 0.121, 6.401], [-5.705, 2.774, 6.592], [-13.313, 2.774, 6.592], [-20.921, 2.774, 6.592], [-3.572, 3.74, 7.515], [-11.18, 3.74, 7.515], [-18.788, 3.74, 7.515], [-0.231, 3.74, 7.515], [-7.838, 3.74, 7.515], [-15.446, 3.74, 7.515], [-4.096, 1.06, 8.074], [-11.704, 1.06, 8.074], [-19.312, 1.06, 8.074], [-7.314, 1.06, 8.074], [-14.922, 1.06, 8.074], [-22.53, 1.06, 8.074], [-1.902, 5.338, 8.905], [-9.51, 5.338, 8.905], [-17.118, 5.338, 8.905], [-5.706, 3.09, 9.055], [-13.313, 3.09, 9.055], [-20.921, 3.09, 9.055], [-0.005, 2.808, 9.106], [-7.613, 2.808, 9.106], [-15.221, 2.808, 9.106], [-3.799, 2.808, 9.106], [-11.406, 2.808, 9.106], [-19.014, 2.808, 9.106], [-1.902, 2.283, 9.19], [-9.509, 2.283, 9.19], [-17.117, 2.283, 9.19], [-5.706, 0.095, 9.478], [-13.313, 0.095, 9.478], [-20.921, 0.095, 9.478], [-3.496, 4.233, 10.292], [-11.104, 4.233, 10.292], [-18.712, 4.233, 10.292], [-0.308, 4.233, 10.292], [-7.916, 4.233, 10.292], [-15.524, 4.233, 10.292], [-4.083, 1.56, 10.825], [-11.703, 1.549, 10.796], [-19.304, 1.555, 10.813], [-7.326, 1.554, 10.8], [-14.939, 1.557, 10.818], [-22.545, 1.556, 10.821], [-1.895, 2.739, 11.542], [-9.514, 2.74, 11.541], [-17.116, 2.736, 11.548], [-5.698, 4.967, 11.845], [-13.325, 4.947, 11.809], [-20.929, 4.951, 11.817], [-22.808, 0.105, 11.957], [-7.619, 0.107, 11.943], [-15.206, 0.095, 11.936], [-3.797, 0.102, 11.94], [-11.427, 0.101, 11.941], [-19.026, 0.106, 11.949], [-1.902, 0.386, 12.05], [-9.514, 0.384, 12.029], [-17.118, 0.375, 12.044], [-5.736, 2.696, 12.067], [-13.306, 2.674, 12.095], [-20.916, 2.681, 12.098], [-3.48, 3.691, 12.996], [-11.144, 3.656, 12.918], [-18.73, 3.68, 12.96], [-0.307, 3.675, 12.978], [-7.918, 3.699, 12.987], [-15.5, 3.67, 12.983], [-4.022, 0.956, 13.636], [-11.676, 0.989, 13.57], [-19.289, 0.98, 13.598], [-7.391, 0.993, 13.584], [-14.965, 0.954, 13.612], [-22.571, 0.978, 13.617], [-1.927, -0.003, 14.526], [-9.478, 0.045, 14.484], [-17.094, -0.003, 14.481], [-5.723, 2.852, 14.445], [-13.317, 2.844, 14.566], [-20.915, 2.897, 14.523], [-0.07, 2.798, 14.533], [-7.67, 2.812, 14.555], [-15.291, 2.762, 14.53], [-3.751, 2.76, 14.515], [-11.343, 2.822, 14.509], [-18.943, 2.803, 14.523], [-1.904, 2.247, 14.842], [-9.521, 2.275, 14.811], [-17.135, 2.219, 14.755], [-5.72, -0.07, 14.878], [-13.322, -0.061, 14.982], [-20.909, -0.075, 15.002], [-3.782, 4.119, 15.73], [-11.253, 4.336, 15.482], [-18.792, 4.251, 15.628], [-0.149, 4.259, 15.623], [-7.715, 4.271, 15.652], [-15.422, 4.164, 15.683], [-27.445, 6.236, 17.776], [-22.872, 9.414, 17.598], [-41.233, 7.047, 17.764], [-36.596, 10.507, 17.918], [-32.066, 8.164, 17.775], [-29.85, 9.775, 17.559], [-25.023, 7.909, 17.763], [-43.342, 5.678, 17.92], [-38.694, 9.071, 17.592], [-34.272, 6.723, 17.798], [-27.351, 8.986, 17.593], [-22.823, 6.781, 17.78], [-41.203, 9.85, 17.565], [-36.529, 7.788, 17.736], [-32.054, 5.706, 17.886], [-29.762, 7.094, 17.572], [-25.094, 10.644, 17.797], [-43.438, 8.256, 17.698], [-38.798, 6.398, 17.671], [-34.305, 9.384, 17.752], [-28.9, 8.619, 19.659], [-24.356, 6.501, 19.897], [-42.62, 9.622, 19.861], [-38.043, 7.57, 19.848], [-33.508, 5.327, 19.897], [-31.171, 6.981, 19.877], [-26.664, 10.202, 19.852], [-22.101, 8.05, 19.851], [-40.377, 5.874, 19.785], [-35.778, 9.137, 19.872], [-28.94, 5.871, 19.805], [-24.366, 9.149, 19.855], [-42.625, 7.029, 19.93], [-38.117, 10.219, 19.881], [-33.493, 8.057, 19.875], [-31.19, 9.623, 19.852], [-26.651, 7.556, 19.839], [-22.115, 5.325, 19.871], [-40.319, 8.591, 19.733], [-35.769, 6.475, 19.926], [-30.437, 5.623, 21.986], [-25.873, 8.834, 21.986], [-44.131, 6.694, 21.986], [-39.567, 9.904, 21.986], [-35.002, 7.764, 21.986], [-28.155, 7.229, 21.986], [-23.59, 10.439, 21.986], [-41.849, 8.299, 21.986], [-37.284, 6.158, 21.986], [-32.72, 9.369, 21.986], [-30.437, 8.299, 21.986], [-25.873, 6.158, 21.986], [-44.131, 9.369, 21.986], [-39.567, 7.229, 21.986], [-35.002, 10.439, 21.986], [-28.155, 9.904, 21.986], [-23.59, 7.764, 21.986], [-41.849, 5.624, 21.986], [-37.284, 8.834, 21.986], [-32.72, 6.694, 21.986], [-27.394, 5.98, 24.131], [-22.83, 9.19, 24.131], [-41.088, 7.05, 24.131], [-36.524, 10.26, 24.131], [-31.959, 8.12, 24.131], [-29.677, 9.726, 24.131], [-25.112, 7.585, 24.131], [-43.371, 5.445, 24.131], [-38.806, 8.655, 24.131], [-34.241, 6.515, 24.131], [-27.394, 8.655, 24.131], [-22.83, 6.515, 24.131], [-41.088, 9.726, 24.131], [-36.524, 7.585, 24.131], [-31.959, 5.445, 24.131], [-29.677, 7.05, 24.131], [-25.112, 10.26, 24.131], [-43.371, 8.12, 24.131], [-38.806, 5.98, 24.131], [-34.241, 9.19, 24.131]]}, "structure_relaxed_by_DFT": {"cell_angstrom": [[0.0, 5.35, 0.0], [-22.823, 0.0, 0.0], [0.0, 0.0, 29.631]], "elements": ["O", "O", "O", "O", "O", "O", "Ca", "Ca", "Ca", "O", "O", "O", "Ti", "Ti", "Ti", "Ti", "Ti", "Ti", "O", "O", "O", "Ca", "Ca", "Ca", "O", "O", "O", "O", "O", "O", "O", "O", "O", "O", "O", "O", "Ca", "Ca", "Ca", "O", "O", "O", "Ti", "Ti", "Ti", "Ti", "Ti", "Ti", "O", "O", "O", "Ca", "Ca", "Ca", "O", "O", "O", "O", "O", "O", "O", "O", "O", "O", "O", "O", "Ca", "Ca", "Ca", "O", "O", "O", "Ti", "Ti", "Ti", "Ti", "Ti", "Ti", "O", "O", "O", "Ca", "Ca", "Ca", "O", "O", "O", "O", "O", "O", "O", "O", "O", "O", "O", "O", "Ca", "Ca", "Ca", "O", "O", "O", "Ti", "Ti", "Ti", "Ti", "Ti", "Ti", "O", "O", "O", "Ca", "Ca", "Ca", "O", "O", "O", "O", "O", "O", "Cu", "Cu", "Cu", "Cu", "Cu", "Cu", "Cu", "Cu", "Cu", "Cu", "Cu", "Cu", "Cu", "Cu", "Cu", "Au", "Au", "Au", "Au", "Au", "Cu", "Cu", "Cu", "Cu", "Cu", "Cu", "Cu", "Cu", "Cu", "Cu", "Cu", "Cu", "Cu", "Cu", "Cu", "Au", "Au", "Au", "Au", "Au", "Cu", "Cu", "Cu", "Cu", "Cu", "Cu", "Cu", "Cu", "Cu", "Cu", "Cu", "Cu", "Cu", "Cu", "Cu", "Au", "Au", "Au", "Au", "Au", "Cu", "Cu", "Cu", "Cu", "Cu", "Cu", "Cu", "Cu", "Cu", "Cu", "Cu", "Cu", "Cu", "Cu", "Cu", "Au", "Au", "Au", "Au", "Au"], "positions_angstrom": [[-3.908, 1.726, 5.5], [-11.515, 1.726, 5.5], [-19.123, 1.726, 5.5], [-7.503, 1.726, 5.5], [-15.111, 1.726, 5.5], [-22.719, 1.726, 5.5], [-1.901, 2.681, 6.242], [-9.509, 2.681, 6.242], [-17.117, 2.681, 6.242], [-5.705, 4.988, 6.15], [-13.313, 4.988, 6.15], [-20.921, 4.988, 6.15], [-22.739, 0.257, 6.456], [-7.523, 0.257, 6.456], [-15.131, 0.257, 6.456], [-3.887, 0.257, 6.456], [-11.495, 0.257, 6.456], [-19.103, 0.257, 6.456], [-1.902, 0.121, 6.401], [-9.509, 0.121, 6.401], [-17.117, 0.121, 6.401], [-5.705, 2.774, 6.592], [-13.313, 2.774, 6.592], [-20.921, 2.774, 6.592], [-3.572, 3.74, 7.515], [-11.18, 3.74, 7.515], [-18.788, 3.74, 7.515], [-0.231, 3.74, 7.515], [-7.838, 3.74, 7.515], [-15.446, 3.74, 7.515], [-4.096, 1.06, 8.074], [-11.704, 1.06, 8.074], [-19.312, 1.06, 8.074], [-7.314, 1.06, 8.074], [-14.922, 1.06, 8.074], [-22.53, 1.06, 8.074], [-1.902, 5.338, 8.905], [-9.51, 5.338, 8.905], [-17.118, 5.338, 8.905], [-5.706, 3.09, 9.055], [-13.313, 3.09, 9.055], [-20.921, 3.09, 9.055], [-0.005, 2.808, 9.106], [-7.613, 2.808, 9.106], [-15.221, 2.808, 9.106], [-3.799, 2.808, 9.106], [-11.406, 2.808, 9.106], [-19.014, 2.808, 9.106], [-1.902, 2.283, 9.19], [-9.509, 2.283, 9.19], [-17.117, 2.283, 9.19], [-5.706, 0.095, 9.478], [-13.313, 0.095, 9.478], [-20.921, 0.095, 9.478], [-3.496, 4.233, 10.292], [-11.104, 4.233, 10.292], [-18.712, 4.233, 10.292], [-0.308, 4.233, 10.292], [-7.916, 4.233, 10.292], [-15.524, 4.233, 10.292], [-4.091, 1.566, 10.802], [-11.712, 1.554, 10.776], [-19.312, 1.56, 10.79], [-7.322, 1.558, 10.782], [-14.93, 1.56, 10.794], [-22.537, 1.561, 10.8], [-1.892, 2.745, 11.55], [-9.507, 2.745, 11.557], [-17.119, 2.739, 11.558], [-5.7, 4.965, 11.827], [-13.325, 4.944, 11.802], [-20.926, 4.948, 11.809], [-22.809, 0.111, 11.963], [-7.609, 0.107, 11.952], [-15.204, 0.098, 11.937], [-3.804, 0.11, 11.943], [-11.429, 0.106, 11.941], [-19.034, 0.109, 11.949], [-1.902, 0.403, 12.034], [-9.517, 0.398, 12.017], [-17.121, 0.391, 12.018], [-5.744, 2.689, 12.086], [-13.31, 2.666, 12.115], [-20.918, 2.675, 12.117], [-3.479, 3.712, 12.982], [-11.145, 3.677, 12.913], [-18.724, 3.701, 12.963], [-0.305, 3.696, 12.971], [-7.919, 3.722, 12.988], [-15.513, 3.689, 12.976], [-4.045, 0.981, 13.612], [-11.694, 1.011, 13.551], [-19.301, 1.001, 13.574], [-7.371, 1.017, 13.567], [-14.956, 0.973, 13.586], [-22.554, 1.002, 13.595], [-1.932, 0.017, 14.509], [-9.476, 0.06, 14.455], [-17.099, 0.006, 14.438], [-5.72, 2.903, 14.432], [-13.326, 2.887, 14.541], [-20.914, 2.932, 14.508], [-0.068, 2.828, 14.552], [-7.664, 2.836, 14.588], [-15.297, 2.784, 14.544], [-3.753, 2.791, 14.517], [-11.346, 2.84, 14.516], [-18.947, 2.822, 14.544], [-1.905, 2.271, 14.804], [-9.523, 2.296, 14.772], [-17.138, 2.226, 14.732], [-5.722, -0.055, 14.875], [-13.335, -0.075, 14.926], [-20.905, -0.06, 14.955], [-3.776, 4.17, 15.69], [-11.257, 4.372, 15.45], [-18.776, 4.288, 15.603], [-0.147, 4.308, 15.59], [-7.729, 4.315, 15.635], [-15.442, 4.207, 15.643], [-27.473, 6.217, 17.752], [-22.899, 9.403, 17.567], [-41.249, 7.051, 17.726], [-36.577, 10.546, 17.863], [-32.073, 8.166, 17.756], [-29.826, 9.797, 17.543], [-25.032, 7.91, 17.742], [-43.352, 5.696, 17.86], [-38.674, 9.111, 17.57], [-34.269, 6.74, 17.76], [-27.354, 8.975, 17.57], [-22.842, 6.786, 17.741], [-41.202, 9.858, 17.536], [-36.525, 7.846, 17.727], [-32.054, 5.71, 17.841], [-29.77, 7.116, 17.523], [-25.113, 10.647, 17.762], [-43.447, 8.273, 17.653], [-38.8, 6.43, 17.655], [-34.292, 9.403, 17.689], [-28.923, 8.59, 19.661], [-24.352, 6.498, 19.85], [-42.62, 9.637, 19.795], [-38.039, 7.588, 19.808], [-33.517, 5.334, 19.841], [-31.162, 6.991, 19.833], [-26.674, 10.198, 19.804], [-22.105, 8.057, 19.799], [-40.38, 5.874, 19.741], [-35.776, 9.16, 19.81], [-28.956, 5.869, 19.762], [-24.367, 9.162, 19.811], [-42.626, 7.04, 19.873], [-38.108, 10.229, 19.822], [-33.501, 8.071, 19.824], [-31.204, 9.632, 19.799], [-26.654, 7.555, 19.784], [-22.109, 5.334, 19.811], [-40.323, 8.59, 19.685], [-35.766, 6.494, 19.87], [-30.426, 5.627, 21.912], [-25.861, 8.837, 21.912], [-44.12, 6.697, 21.912], [-39.555, 9.908, 21.912], [-34.991, 7.767, 21.912], [-28.144, 7.232, 21.912], [-23.579, 10.443, 21.912], [-41.838, 8.302, 21.912], [-37.273, 6.162, 21.912], [-32.708, 9.372, 21.912], [-30.426, 8.302, 21.912], [-25.861, 6.162, 21.912], [-44.12, 9.372, 21.912], [-39.555, 7.232, 21.912], [-34.991, 10.443, 21.912], [-28.144, 9.908, 21.912], [-23.579, 7.767, 21.912], [-41.838, 5.627, 21.912], [-37.273, 8.837, 21.912], [-32.708, 6.697, 21.912], [-27.383, 5.984, 24.057], [-22.818, 9.194, 24.057], [-41.077, 7.054, 24.057], [-36.512, 10.264, 24.057], [-31.948, 8.124, 24.057], [-29.665, 9.729, 24.057], [-25.101, 7.589, 24.057], [-43.359, 5.449, 24.057], [-38.795, 8.659, 24.057], [-34.23, 6.519, 24.057], [-27.383, 8.659, 24.057], [-22.818, 6.519, 24.057], [-41.077, 9.729, 24.057], [-36.512, 7.589, 24.057], [-31.948, 5.449, 24.057], [-29.665, 7.054, 24.057], [-25.101, 10.264, 24.057], [-43.359, 8.124, 24.057], [-38.795, 5.984, 24.057], [-34.23, 9.194, 24.057]]}, "run_times": ["search of a film's placings with PET-MAD (200 atoms): 219 s on 16 vCPUs (AMD EPYC).", "r²SCAN+rVV10 relaxation of a slab, 5 runs (80 to 200 atoms): 140 to 652 s each on 16 vCPUs (AMD EPYC, Intel Xeon).", "r²SCAN+rVV10 levels of a slab (200 atoms): 404 s on 16 vCPUs (AMD EPYC)."]}